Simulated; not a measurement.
{"formula": "NaSi3As3", "space_group": "Pbam", "property": "spin–orbit splittings at the band edges", "method": {"name": "r²SCAN with spin–orbit coupling", "program": "dft", "known_error": "In our tests on 11 semiconductors with no atom heavier than tellurium, r²SCAN's split-off energies were typically 5% under the measured ones (in Carrier and Wei, arXiv:cond-mat/0403409), while its gaps are usually too narrow, and its spin splittings have had only one test against measurement (Sakano et al., arXiv:1205.3005)."}, "notes": ["The bands, and so the gap, were made self-consistent with spin–orbit coupling, with no atom moved.", "The crystal has an inversion, which with time reversal keeps every level twofold, so no band's spins are split.", "Coordinates of k are in the reciprocal axes of the conventional cell.", "The remaining notes are on the crystal's structure and ground state.", "The gap in r²SCAN is typically 20 to 30% too narrow, by our tests."], "values": {"r²SCAN_gap_without_the_coupling_eV": 1.69, "r²SCAN_gap_with_the_coupling_eV": 1.68, "valence_top_at": "Γ", "conduction_bottom_at": "near k = (0.38, 0, 0.5)", "valence_spin_splitting_meV": 0, "valence_spin_splitting_coefficient_α_eV_Å": 0, "conduction_spin_splitting_meV": 0, "conduction_spin_splitting_coefficient_α_eV_Å": 0}, "structure": {"cell": {"a": 10.065, "b": 18.033, "c": 3.647}, "sites": [["Na", "4g", 0.1648, 0.2031, 0], ["Si", "4g", 0.1119, 0.985, 0], ["Si", "4g", 0.1741, 0.8601, 0], ["Si", "4h", 0.0947, 0.4633, 0.5], ["As", "4g", 0.0883, 0.3799, 0], ["As", "4h", 0.1062, 0.7879, 0.5], ["As", "4h", 0.217, 0.0462, 0.5]], "relaxed_in": "r²SCAN", "starting_structure": "a guess, made by putting other elements into another crystal's structure, and relaxing or resizing it with learned potentials"}, "ground_state": {"method": "r²SCAN", "program": "dft", "energy_above_hull_meV_per_atom": 0, "magnetic_order": "none"}, "notes_on_the_results": {"notes": ["Without the coupling, neither edge is a threefold level that lies clear of the other bands, so no split-off energy is given."]}, "run_times": {"this_property": ["r²SCAN+SOC single point with band energies (28 atoms, 16 k-points, with a search for the band edges over many further k-points): 56 s on 16 vCPUs (Intel Xeon)."]}}